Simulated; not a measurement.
{"series": "on several surfaces: NH₃ dissociates at a bond to H", "what_changes": "the surface", "about": "These values are gathered from the members' own records, and the series may have further members that aren't given here. A pair of members is compared in the methods that have both. The methods disagree on it if two put it in opposite orders, each by more than any stated margin, and it's otherwise too close to tell if one is within that margin. Signs are counted likewise. A percentage is null where the mean size is within the margin. Agreement between methods doesn't show that they're right.", "quantities": [{"quantity": "the barrier from the lowest earlier minimum on the surface to the saddle, in eV", "methods_and_checks": [{"for": ["a free monolayer of h-BN", "bare amorphous InGaZnO₄", "bare anatase TiO₂(101)", "bare monoclinic HfO₂(-111)", "bare monoclinic ZrO₂(-111)", "bare wurtzite ZnO(10-10)"], "about": "Plane-wave PAW DFT on slabs in VASP 6.6.1, with no zero-point terms. A learned potential proposed the structures, r²SCAN+rVV10 converged them, and any other method is a single point on those. This sort of step missed our check against measurements. Against 2 measured activation energies of water's and methanol's sticking on Si(001), with zero-point terms added, r²SCAN+rVV10 was off by 0.45 eV on average (123% of their mean size), and too low in each. On the same structures the error was 0.27 eV (74%) in HSE06-D3(BJ), 0.33 eV (92%) in rev-vdW-DF2, 0.15 eV (40%) in RPBE. An apparent activation energy of sticking is only a rough measure of the saddle's energy from the gas. No precursor was checked. These checks, and any counts of repeated searches, are from calculations in our DFT code, another code. On our DFT code's structures for 81 cases, VASP's barriers and energies differed from that code's by a mean 0.016 eV in r²SCAN+rVV10 (1.4% of their mean size), by 0.009 eV or less in HSE06-D3(BJ) and RPBE (under 1%), and by 0.031 eV in rev-vdW-DF2 (3%). In the 38 quickest of 64 cases that were repeated whole, r²SCAN+rVV10's values differed by a median 0.013 eV (1%). But three of those searches ended with another path or site, and had values up to fourfold, or 1.5 eV, apart. RPBE has no dispersion term, so can put a state that dispersion binds, as it does a large adsorbed molecule, far too high. The methods' agreement is therefore also counted without it."}, {"for": ["bare α-quartz SiO₂(0001), closed by siloxane bridges"], "about": "Plane-wave PAW DFT on slabs in VASP 6.6.1, with no zero-point terms. A learned potential proposed the structures, r²SCAN+rVV10 converged them, and any other method is a single point on those. This sort of step missed our check against measurements. Against 2 measured activation energies of water's and methanol's sticking on Si(001), with zero-point terms added, r²SCAN+rVV10 was off by 0.45 eV on average (123% of their mean size), and too low in each. On the same structures the error was 0.27 eV (74%) in HSE06-D3(BJ), 0.33 eV (92%) in rev-vdW-DF2, 0.15 eV (40%) in RPBE. An apparent activation energy of sticking is only a rough measure of the saddle's energy from the gas. No precursor was checked. These checks, and any counts of repeated searches, are from calculations in our DFT code, another code. On our DFT code's structures for 81 cases, VASP's barriers and energies differed from that code's by a mean 0.016 eV in r²SCAN+rVV10 (1.4% of their mean size), by 0.009 eV or less in HSE06-D3(BJ) and RPBE (under 1%), and by 0.031 eV in rev-vdW-DF2 (3%). In the 38 quickest of 64 cases that were repeated whole, r²SCAN+rVV10's values differed by a median 0.013 eV (1%). But three of those searches ended with another path or site, and had values up to fourfold, or 1.5 eV, apart. RPBE has no dispersion term, so can put a state that dispersion binds, as it does a large adsorbed molecule, far too high. The methods' agreement is therefore also counted without it. A value “on a cluster” is a hybrid's on the slab, corrected to the named method on a cluster that is cut from it, and so isn't independent of that hybrid's."}], "members": [{"member": "a free monolayer of h-BN", "r²SCAN+rVV10": 1.8, "HSE06-D3(BJ)": 1.8, "rev-vdW-DF2": 1.68, "RPBE": 1.93}, {"member": "bare amorphous InGaZnO₄", "note": "It lies at whichever site of one amorphous patch its own search chose, so a difference from another member can be that of their sites.", "r²SCAN+rVV10": 0.83, "HSE06-D3(BJ)": 0.81, "rev-vdW-DF2": 0.86, "RPBE": 0.9}, {"member": "bare anatase TiO₂(101)", "r²SCAN+rVV10": 1.27, "HSE06-D3(BJ)": 1.34, "rev-vdW-DF2": 1.21, "RPBE": 1.22}, {"member": "bare monoclinic HfO₂(-111)", "r²SCAN+rVV10": 0.66, "HSE06-D3(BJ)": 0.67, "rev-vdW-DF2": 0.65, "RPBE": 0.73}, {"member": "bare monoclinic ZrO₂(-111)", "r²SCAN+rVV10": 0.69, "HSE06-D3(BJ)": 0.7, "rev-vdW-DF2": 0.69, "RPBE": 0.77}, {"member": "bare wurtzite ZnO(10-10)", "r²SCAN+rVV10": 0.92, "HSE06-D3(BJ)": 0.88, "rev-vdW-DF2": 0.89, "RPBE": 0.85}, {"member": "bare α-quartz SiO₂(0001), closed by siloxane bridges", "note": "Its own record lists a doubt. Its saddle is very loose, or another motion's.", "r²SCAN+rVV10": 2.27, "CCSD(T) on a cluster": 2.37, "HSE06-D3(BJ)": 2.28, "rev-vdW-DF2": 2.22, "ωB97M-V on a cluster": 2.26}]}, {"quantity": "the largest rise on the whole way from the reactants to the products, any desorption included, in eV", "methods_and_checks": [{"for": ["a free monolayer of h-BN", "bare amorphous InGaZnO₄", "bare anatase TiO₂(101)", "bare monoclinic HfO₂(-111)", "bare monoclinic ZrO₂(-111)", "bare wurtzite ZnO(10-10)"], "about": "Plane-wave PAW DFT on slabs in VASP 6.6.1, with no zero-point terms. A learned potential proposed the structures, r²SCAN+rVV10 converged them, and any other method is a single point on those. This sort of step missed our check against measurements. Against 2 measured activation energies of water's and methanol's sticking on Si(001), with zero-point terms added, r²SCAN+rVV10 was off by 0.45 eV on average (123% of their mean size), and too low in each. On the same structures the error was 0.27 eV (74%) in HSE06-D3(BJ), 0.33 eV (92%) in rev-vdW-DF2, 0.15 eV (40%) in RPBE. An apparent activation energy of sticking is only a rough measure of the saddle's energy from the gas. No precursor was checked. These checks, and any counts of repeated searches, are from calculations in our DFT code, another code. On our DFT code's structures for 81 cases, VASP's barriers and energies differed from that code's by a mean 0.016 eV in r²SCAN+rVV10 (1.4% of their mean size), by 0.009 eV or less in HSE06-D3(BJ) and RPBE (under 1%), and by 0.031 eV in rev-vdW-DF2 (3%). In the 38 quickest of 64 cases that were repeated whole, r²SCAN+rVV10's values differed by a median 0.013 eV (1%). But three of those searches ended with another path or site, and had values up to fourfold, or 1.5 eV, apart. RPBE has no dispersion term, so can put a state that dispersion binds, as it does a large adsorbed molecule, far too high. The methods' agreement is therefore also counted without it."}, {"for": ["bare α-quartz SiO₂(0001), closed by siloxane bridges"], "about": "Plane-wave PAW DFT on slabs in VASP 6.6.1, with no zero-point terms. A learned potential proposed the structures, r²SCAN+rVV10 converged them, and any other method is a single point on those. This sort of step missed our check against measurements. Against 2 measured activation energies of water's and methanol's sticking on Si(001), with zero-point terms added, r²SCAN+rVV10 was off by 0.45 eV on average (123% of their mean size), and too low in each. On the same structures the error was 0.27 eV (74%) in HSE06-D3(BJ), 0.33 eV (92%) in rev-vdW-DF2, 0.15 eV (40%) in RPBE. An apparent activation energy of sticking is only a rough measure of the saddle's energy from the gas. No precursor was checked. These checks, and any counts of repeated searches, are from calculations in our DFT code, another code. On our DFT code's structures for 81 cases, VASP's barriers and energies differed from that code's by a mean 0.016 eV in r²SCAN+rVV10 (1.4% of their mean size), by 0.009 eV or less in HSE06-D3(BJ) and RPBE (under 1%), and by 0.031 eV in rev-vdW-DF2 (3%). In the 38 quickest of 64 cases that were repeated whole, r²SCAN+rVV10's values differed by a median 0.013 eV (1%). But three of those searches ended with another path or site, and had values up to fourfold, or 1.5 eV, apart. RPBE has no dispersion term, so can put a state that dispersion binds, as it does a large adsorbed molecule, far too high. The methods' agreement is therefore also counted without it. A value “on a cluster” is a hybrid's on the slab, corrected to the named method on a cluster that is cut from it, and so isn't independent of that hybrid's."}], "members": [{"member": "a free monolayer of h-BN", "r²SCAN+rVV10": 1.8, "HSE06-D3(BJ)": 1.8, "rev-vdW-DF2": 1.68, "RPBE": 2.0}, {"member": "bare amorphous InGaZnO₄", "note": "It lies at whichever site of one amorphous patch its own search chose, so a difference from another member can be that of their sites.", "r²SCAN+rVV10": 0.83, "HSE06-D3(BJ)": 0.81, "rev-vdW-DF2": 0.86, "RPBE": 0.9}, {"member": "bare anatase TiO₂(101)", "r²SCAN+rVV10": 1.27, "HSE06-D3(BJ)": 1.34, "rev-vdW-DF2": 1.21, "RPBE": 1.22}, {"member": "bare monoclinic HfO₂(-111)", "r²SCAN+rVV10": 0.66, "HSE06-D3(BJ)": 0.67, "rev-vdW-DF2": 0.65, "RPBE": 0.73}, {"member": "bare monoclinic ZrO₂(-111)", "r²SCAN+rVV10": 0.69, "HSE06-D3(BJ)": 0.7, "rev-vdW-DF2": 0.69, "RPBE": 0.77}, {"member": "bare wurtzite ZnO(10-10)", "r²SCAN+rVV10": 0.92, "HSE06-D3(BJ)": 0.88, "rev-vdW-DF2": 0.89, "RPBE": 0.85}, {"member": "bare α-quartz SiO₂(0001), closed by siloxane bridges", "note": "Its own record lists a doubt. Its saddle is very loose, or another motion's.", "r²SCAN+rVV10": 2.27, "CCSD(T) on a cluster": 2.37, "HSE06-D3(BJ)": 2.28, "rev-vdW-DF2": 2.22, "ωB97M-V on a cluster": 2.26}]}, {"quantity": "the saddle's energy from the gas, in eV", "methods_and_checks": [{"for": ["a free monolayer of h-BN", "bare amorphous InGaZnO₄", "bare anatase TiO₂(101)", "bare monoclinic HfO₂(-111)", "bare monoclinic ZrO₂(-111)", "bare wurtzite ZnO(10-10)"], "about": "Plane-wave PAW DFT on slabs in VASP 6.6.1, with no zero-point terms. A learned potential proposed the structures, r²SCAN+rVV10 converged them, and any other method is a single point on those. This sort of step missed our check against measurements. Against 2 measured activation energies of water's and methanol's sticking on Si(001), with zero-point terms added, r²SCAN+rVV10 was off by 0.45 eV on average (123% of their mean size), and too low in each. On the same structures the error was 0.27 eV (74%) in HSE06-D3(BJ), 0.33 eV (92%) in rev-vdW-DF2, 0.15 eV (40%) in RPBE. An apparent activation energy of sticking is only a rough measure of the saddle's energy from the gas. No precursor was checked. These checks, and any counts of repeated searches, are from calculations in our DFT code, another code. On our DFT code's structures for 81 cases, VASP's barriers and energies differed from that code's by a mean 0.016 eV in r²SCAN+rVV10 (1.4% of their mean size), by 0.009 eV or less in HSE06-D3(BJ) and RPBE (under 1%), and by 0.031 eV in rev-vdW-DF2 (3%). In the 38 quickest of 64 cases that were repeated whole, r²SCAN+rVV10's values differed by a median 0.013 eV (1%). But three of those searches ended with another path or site, and had values up to fourfold, or 1.5 eV, apart. RPBE has no dispersion term, so can put a state that dispersion binds, as it does a large adsorbed molecule, far too high. The methods' agreement is therefore also counted without it."}, {"for": ["bare α-quartz SiO₂(0001), closed by siloxane bridges"], "about": "Plane-wave PAW DFT on slabs in VASP 6.6.1, with no zero-point terms. A learned potential proposed the structures, r²SCAN+rVV10 converged them, and any other method is a single point on those. This sort of step missed our check against measurements. Against 2 measured activation energies of water's and methanol's sticking on Si(001), with zero-point terms added, r²SCAN+rVV10 was off by 0.45 eV on average (123% of their mean size), and too low in each. On the same structures the error was 0.27 eV (74%) in HSE06-D3(BJ), 0.33 eV (92%) in rev-vdW-DF2, 0.15 eV (40%) in RPBE. An apparent activation energy of sticking is only a rough measure of the saddle's energy from the gas. No precursor was checked. These checks, and any counts of repeated searches, are from calculations in our DFT code, another code. On our DFT code's structures for 81 cases, VASP's barriers and energies differed from that code's by a mean 0.016 eV in r²SCAN+rVV10 (1.4% of their mean size), by 0.009 eV or less in HSE06-D3(BJ) and RPBE (under 1%), and by 0.031 eV in rev-vdW-DF2 (3%). In the 38 quickest of 64 cases that were repeated whole, r²SCAN+rVV10's values differed by a median 0.013 eV (1%). But three of those searches ended with another path or site, and had values up to fourfold, or 1.5 eV, apart. RPBE has no dispersion term, so can put a state that dispersion binds, as it does a large adsorbed molecule, far too high. The methods' agreement is therefore also counted without it. A value “on a cluster” is a hybrid's on the slab, corrected to the named method on a cluster that is cut from it, and so isn't independent of that hybrid's."}], "members": [{"member": "a free monolayer of h-BN", "r²SCAN+rVV10": 1.66, "HSE06-D3(BJ)": 1.67, "rev-vdW-DF2": 1.56, "RPBE": 2.0}, {"member": "bare amorphous InGaZnO₄", "note": "It lies at whichever site of one amorphous patch its own search chose, so a difference from another member can be that of their sites.", "r²SCAN+rVV10": -0.83, "HSE06-D3(BJ)": -0.79, "rev-vdW-DF2": -0.65, "RPBE": -0.2}, {"member": "bare anatase TiO₂(101)", "r²SCAN+rVV10": -0.02, "HSE06-D3(BJ)": 0.08, "rev-vdW-DF2": 0.04, "RPBE": 0.54}, {"member": "bare monoclinic HfO₂(-111)", "r²SCAN+rVV10": -0.79, "HSE06-D3(BJ)": -0.73, "rev-vdW-DF2": -0.67, "RPBE": -0.05}, {"member": "bare monoclinic ZrO₂(-111)", "r²SCAN+rVV10": -0.63, "HSE06-D3(BJ)": -0.6, "rev-vdW-DF2": -0.53, "RPBE": 0.08}, {"member": "bare wurtzite ZnO(10-10)", "r²SCAN+rVV10": -0.57, "HSE06-D3(BJ)": -0.54, "rev-vdW-DF2": -0.48, "RPBE": -0.09}, {"member": "bare α-quartz SiO₂(0001), closed by siloxane bridges", "note": "Its own record lists a doubt. Its saddle is very loose, or another motion's.", "r²SCAN+rVV10": 2.06, "CCSD(T) on a cluster": 2.22, "HSE06-D3(BJ)": 2.1, "rev-vdW-DF2": 2.01, "ωB97M-V on a cluster": 2.07}]}, {"quantity": "the adsorption energy, in eV", "methods_and_checks": [{"for": ["a free monolayer of h-BN", "bare amorphous InGaZnO₄", "bare anatase TiO₂(101)", "bare monoclinic HfO₂(-111)", "bare monoclinic ZrO₂(-111)", "bare wurtzite ZnO(10-10)"], "about": "Plane-wave PAW DFT on slabs in VASP 6.6.1, with no zero-point terms. A learned potential proposed the structures, r²SCAN+rVV10 converged them, and any other method is a single point on those. This sort of step missed our check against measurements. Against 2 measured activation energies of water's and methanol's sticking on Si(001), with zero-point terms added, r²SCAN+rVV10 was off by 0.45 eV on average (123% of their mean size), and too low in each. On the same structures the error was 0.27 eV (74%) in HSE06-D3(BJ), 0.33 eV (92%) in rev-vdW-DF2, 0.15 eV (40%) in RPBE. An apparent activation energy of sticking is only a rough measure of the saddle's energy from the gas. No precursor was checked. These checks, and any counts of repeated searches, are from calculations in our DFT code, another code. On our DFT code's structures for 81 cases, VASP's barriers and energies differed from that code's by a mean 0.016 eV in r²SCAN+rVV10 (1.4% of their mean size), by 0.009 eV or less in HSE06-D3(BJ) and RPBE (under 1%), and by 0.031 eV in rev-vdW-DF2 (3%). In the 38 quickest of 64 cases that were repeated whole, r²SCAN+rVV10's values differed by a median 0.013 eV (1%). But three of those searches ended with another path or site, and had values up to fourfold, or 1.5 eV, apart. RPBE has no dispersion term, so can put a state that dispersion binds, as it does a large adsorbed molecule, far too high. The methods' agreement is therefore also counted without it."}, {"for": ["bare α-quartz SiO₂(0001), closed by siloxane bridges"], "about": "Plane-wave PAW DFT on slabs in VASP 6.6.1, with no zero-point terms. A learned potential proposed the structures, r²SCAN+rVV10 converged them, and any other method is a single point on those. This sort of step missed our check against measurements. Against 2 measured activation energies of water's and methanol's sticking on Si(001), with zero-point terms added, r²SCAN+rVV10 was off by 0.45 eV on average (123% of their mean size), and too low in each. On the same structures the error was 0.27 eV (74%) in HSE06-D3(BJ), 0.33 eV (92%) in rev-vdW-DF2, 0.15 eV (40%) in RPBE. An apparent activation energy of sticking is only a rough measure of the saddle's energy from the gas. No precursor was checked. These checks, and any counts of repeated searches, are from calculations in our DFT code, another code. On our DFT code's structures for 81 cases, VASP's barriers and energies differed from that code's by a mean 0.016 eV in r²SCAN+rVV10 (1.4% of their mean size), by 0.009 eV or less in HSE06-D3(BJ) and RPBE (under 1%), and by 0.031 eV in rev-vdW-DF2 (3%). In the 38 quickest of 64 cases that were repeated whole, r²SCAN+rVV10's values differed by a median 0.013 eV (1%). But three of those searches ended with another path or site, and had values up to fourfold, or 1.5 eV, apart. RPBE has no dispersion term, so can put a state that dispersion binds, as it does a large adsorbed molecule, far too high. The methods' agreement is therefore also counted without it. A value “on a cluster” is a hybrid's on the slab, corrected to the named method on a cluster that is cut from it, and so isn't independent of that hybrid's."}], "members": [{"member": "a free monolayer of h-BN", "r²SCAN+rVV10": -0.13, "HSE06-D3(BJ)": -0.12, "rev-vdW-DF2": -0.12, "RPBE": 0.07}, {"member": "bare amorphous InGaZnO₄", "note": "It lies at whichever site of one amorphous patch its own search chose, so a difference from another member can be that of their sites.", "r²SCAN+rVV10": -1.66, "HSE06-D3(BJ)": -1.6, "rev-vdW-DF2": -1.51, "RPBE": -1.1}, {"member": "bare anatase TiO₂(101)", "r²SCAN+rVV10": -1.29, "HSE06-D3(BJ)": -1.26, "rev-vdW-DF2": -1.17, "RPBE": -0.68}, {"member": "bare monoclinic HfO₂(-111)", "r²SCAN+rVV10": -1.45, "HSE06-D3(BJ)": -1.4, "rev-vdW-DF2": -1.32, "RPBE": -0.78}, {"member": "bare monoclinic ZrO₂(-111)", "r²SCAN+rVV10": -1.32, "HSE06-D3(BJ)": -1.29, "rev-vdW-DF2": -1.22, "RPBE": -0.69}, {"member": "bare wurtzite ZnO(10-10)", "r²SCAN+rVV10": -1.48, "HSE06-D3(BJ)": -1.41, "rev-vdW-DF2": -1.37, "RPBE": -0.94}, {"member": "bare α-quartz SiO₂(0001), closed by siloxane bridges", "note": "Its own record lists a doubt.", "r²SCAN+rVV10": -0.22, "CCSD(T) on a cluster": -0.14, "HSE06-D3(BJ)": -0.18, "rev-vdW-DF2": -0.21, "RPBE": 0.25, "ωB97M-V on a cluster": -0.2}], "agreement": {"margin": 0.03, "all methods but RPBE and CCSD(T) on a cluster and ωB97M-V on a cluster": {"on_each_member's_sign": {"agree": 7, "disagree": 0}, "on_each_pair's_order": {"agree": 19, "disagree": 0, "too_close_to_tell": 2}}, "all methods": {"on_each_member's_sign": {"agree": 5, "disagree": 2}, "on_each_pair's_order": {"agree": 18, "disagree": 1, "too_close_to_tell": 2}}, "HSE06-D3(BJ) against r²SCAN+rVV10": {"on_each_member's_sign": {"agree": 7, "disagree": 0}, "on_each_pair's_order": {"agree": 19, "disagree": 0, "too_close_to_tell": 2}, "mean_difference": 0.0414, "mean_absolute_difference_as_percent_of_the_mean_size": 3.8, "mean_absolute_difference_in_changes_between_members_as_percent_of_their_mean_size": 3.6}, "rev-vdW-DF2 against r²SCAN+rVV10": {"on_each_member's_sign": {"agree": 7, "disagree": 0}, "on_each_pair's_order": {"agree": 19, "disagree": 0, "too_close_to_tell": 2}, "mean_difference": 0.09, "mean_absolute_difference_as_percent_of_the_mean_size": 8.3, "mean_absolute_difference_in_changes_between_members_as_percent_of_their_mean_size": 9.4}, "RPBE against r²SCAN+rVV10": {"on_each_member's_sign": {"agree": 5, "disagree": 2}, "on_each_pair's_order": {"agree": 18, "disagree": 1, "too_close_to_tell": 2}, "mean_difference": 0.526, "mean_absolute_difference_as_percent_of_the_mean_size": 48.7, "mean_absolute_difference_in_changes_between_members_as_percent_of_their_mean_size": 24.8}}}, {"quantity": "the reaction energy, in eV", "methods_and_checks": [{"for": ["a free monolayer of h-BN", "bare amorphous InGaZnO₄", "bare anatase TiO₂(101)", "bare monoclinic HfO₂(-111)", "bare monoclinic ZrO₂(-111)", "bare wurtzite ZnO(10-10)"], "about": "Plane-wave PAW DFT on slabs in VASP 6.6.1, with no zero-point terms. A learned potential proposed the structures, r²SCAN+rVV10 converged them, and any other method is a single point on those. This sort of step missed our check against measurements. Against 2 measured activation energies of water's and methanol's sticking on Si(001), with zero-point terms added, r²SCAN+rVV10 was off by 0.45 eV on average (123% of their mean size), and too low in each. On the same structures the error was 0.27 eV (74%) in HSE06-D3(BJ), 0.33 eV (92%) in rev-vdW-DF2, 0.15 eV (40%) in RPBE. An apparent activation energy of sticking is only a rough measure of the saddle's energy from the gas. No precursor was checked. These checks, and any counts of repeated searches, are from calculations in our DFT code, another code. On our DFT code's structures for 81 cases, VASP's barriers and energies differed from that code's by a mean 0.016 eV in r²SCAN+rVV10 (1.4% of their mean size), by 0.009 eV or less in HSE06-D3(BJ) and RPBE (under 1%), and by 0.031 eV in rev-vdW-DF2 (3%). In the 38 quickest of 64 cases that were repeated whole, r²SCAN+rVV10's values differed by a median 0.013 eV (1%). But three of those searches ended with another path or site, and had values up to fourfold, or 1.5 eV, apart. RPBE has no dispersion term, so can put a state that dispersion binds, as it does a large adsorbed molecule, far too high. The methods' agreement is therefore also counted without it."}, {"for": ["bare α-quartz SiO₂(0001), closed by siloxane bridges"], "about": "Plane-wave PAW DFT on slabs in VASP 6.6.1, with no zero-point terms. A learned potential proposed the structures, r²SCAN+rVV10 converged them, and any other method is a single point on those. This sort of step missed our check against measurements. Against 2 measured activation energies of water's and methanol's sticking on Si(001), with zero-point terms added, r²SCAN+rVV10 was off by 0.45 eV on average (123% of their mean size), and too low in each. On the same structures the error was 0.27 eV (74%) in HSE06-D3(BJ), 0.33 eV (92%) in rev-vdW-DF2, 0.15 eV (40%) in RPBE. An apparent activation energy of sticking is only a rough measure of the saddle's energy from the gas. No precursor was checked. These checks, and any counts of repeated searches, are from calculations in our DFT code, another code. On our DFT code's structures for 81 cases, VASP's barriers and energies differed from that code's by a mean 0.016 eV in r²SCAN+rVV10 (1.4% of their mean size), by 0.009 eV or less in HSE06-D3(BJ) and RPBE (under 1%), and by 0.031 eV in rev-vdW-DF2 (3%). In the 38 quickest of 64 cases that were repeated whole, r²SCAN+rVV10's values differed by a median 0.013 eV (1%). But three of those searches ended with another path or site, and had values up to fourfold, or 1.5 eV, apart. RPBE has no dispersion term, so can put a state that dispersion binds, as it does a large adsorbed molecule, far too high. The methods' agreement is therefore also counted without it. A value “on a cluster” is a hybrid's on the slab, corrected to the named method on a cluster that is cut from it, and so isn't independent of that hybrid's."}], "members": [{"member": "a free monolayer of h-BN", "r²SCAN+rVV10": 1.57, "HSE06-D3(BJ)": 1.57, "rev-vdW-DF2": 1.48, "RPBE": 1.88}, {"member": "bare amorphous InGaZnO₄", "note": "It lies at whichever site of one amorphous patch its own search chose, so a difference from another member can be that of their sites.", "r²SCAN+rVV10": -1.63, "HSE06-D3(BJ)": -1.6, "rev-vdW-DF2": -1.47, "RPBE": -1.02}, {"member": "bare anatase TiO₂(101)", "r²SCAN+rVV10": -0.13, "HSE06-D3(BJ)": -0.12, "rev-vdW-DF2": -0.03, "RPBE": 0.45}, {"member": "bare monoclinic HfO₂(-111)", "r²SCAN+rVV10": -1.32, "HSE06-D3(BJ)": -1.25, "rev-vdW-DF2": -1.12, "RPBE": -0.39}, {"member": "bare monoclinic ZrO₂(-111)", "r²SCAN+rVV10": -1.13, "HSE06-D3(BJ)": -1.11, "rev-vdW-DF2": -0.97, "RPBE": -0.25}, {"member": "bare wurtzite ZnO(10-10)", "r²SCAN+rVV10": -1.28, "HSE06-D3(BJ)": -1.19, "rev-vdW-DF2": -1.15, "RPBE": -0.8}, {"member": "bare α-quartz SiO₂(0001), closed by siloxane bridges", "note": "Its own record lists a doubt.", "r²SCAN+rVV10": -0.61, "HSE06-D3(BJ)": -0.56, "rev-vdW-DF2": -0.64, "RPBE": -0.4}], "agreement": {"margin": 0.03, "all methods but RPBE": {"on_each_member's_sign": {"agree": 6, "disagree": 0, "too_close_to_tell": 1}, "on_each_pair's_order": {"agree": 20, "disagree": 0, "too_close_to_tell": 1}}, "all methods": {"on_each_member's_sign": {"agree": 6, "disagree": 1}, "on_each_pair's_order": {"agree": 18, "disagree": 2, "too_close_to_tell": 1}}, "HSE06-D3(BJ) against r²SCAN+rVV10": {"on_each_member's_sign": {"agree": 7, "disagree": 0}, "on_each_pair's_order": {"agree": 21, "disagree": 0}, "mean_difference": 0.0386, "mean_absolute_difference_as_percent_of_the_mean_size": 3.5, "mean_absolute_difference_in_changes_between_members_as_percent_of_their_mean_size": 3.3}, "rev-vdW-DF2 against r²SCAN+rVV10": {"on_each_member's_sign": {"agree": 6, "disagree": 0, "too_close_to_tell": 1}, "on_each_pair's_order": {"agree": 20, "disagree": 0, "too_close_to_tell": 1}, "mean_difference": 0.09, "mean_absolute_difference_as_percent_of_the_mean_size": 11.3, "mean_absolute_difference_in_changes_between_members_as_percent_of_their_mean_size": 10.4}, "RPBE against r²SCAN+rVV10": {"on_each_member's_sign": {"agree": 6, "disagree": 1}, "on_each_pair's_order": {"agree": 18, "disagree": 2, "too_close_to_tell": 1}, "mean_difference": 0.571, "mean_absolute_difference_as_percent_of_the_mean_size": 52.2, "mean_absolute_difference_in_changes_between_members_as_percent_of_their_mean_size": 27.1}}}]}